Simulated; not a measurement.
{"material": "amorphous Y₀.₉Mg₀.₁O₁.₄₅ on 4H-SiC", "family": "amorphous insulators on GaN and silicon carbide", "design": {"channel": "4H-SiC", "host": "Y", "guest": "Mg", "share": 0.1, "nitrogen": 0}, "what": "band alignment of amorphous Y₀.₉Mg₀.₁O₁.₄₅ on 4H-SiC(0001)", "method": "The line-up is the mean of 10 stacks in r²SCAN, and the insulator's edges are the median of 6 vibrating cells in dielectric-dependent PBE0. All were quenched with the learned potential PET-MAD. The channel's edges are HSE06's, with spin–orbit coupling. The code is our DFT code, but for the channel's lattice and spin–orbit shift and the permittivity, which are VASP's. The interfaces are abrupt, with no interlayer. A stack has a gap if r²SCAN gives it over 0.3 eV at its one k-point. The others are averaged in, and the barriers are unsound if they are the majority. The optical permittivity is from r²SCAN in VASP.", "check_against_measurements": {"summary": "Barriers for holes were compared with 18 photoemission values from three groups, mostly of simple oxides on GaN. A change of insulator within one group's values was 0.63 eV off, against 1.03 eV for predicting no change, but among the metal oxides alone it was hardly better than predicting no change. Barriers for electrons failed the same check (1.6 eV off, no better than no change), and oxynitrides, the interface's own dipole and the other properties are unchecked.", "properties": {"barrier for holes": {"bar": "missed, with an error in a change of 0.63 eV, where 0.5 was allowed and predicting no change gives 1.03", "least_change_taken_as_resolved": "0.65 eV"}}, "failed": {"barrier for electrons": "an error in a change of 1.63 eV, against a bar of 0.50 and 1.60 for predicting no change"}}, "known_limit": "Against 12 measured cases on GaN and SiC, ten of this method's conduction edges were within about 0.8 eV, as often high as low. MgO's was about 3 eV too low, and that of an oxide of Al and Ti 1.5 eV too high. So a change in the barrier for electrons between insulators was no better than predicting none.", "caveats": ["By our own rule, a cell is partly crystallised if its cations' strongest Bragg peak is over half a perfect crystal's. Glassy ones have 0.15 to 0.4 of it, and some lie between.", "The hybrid's gaps of these glasses can miss those of real films by about 2 eV either way. Silica's is 9.9 eV against a measured 8.9 (Afanas'ev and Stesmans, 2000), and MgO's barriers on GaN are 2.3 eV for holes and 0.1 for electrons, against a measured 1.2 and 2.8 (Supardan and colleagues, 2019)."], "percent_of_stacks_with_a_gap": 100.0, "channel_gap_ev": 3.137, "values": {"electron_barrier_ev": -0.118, "hole_barrier_ev": 2.506, "insulator_gap_ev": 5.525, "density_g_cm3": 4.702, "optical_permittivity": 3.643}, "standard_errors_of_sampling": {"electron_barrier_ev": 0.132, "hole_barrier_ev": 0.131, "insulator_gap_ev": 0.06, "density_g_cm3": 0.044, "optical_permittivity": 0.028}, "partly_crystallised_but_counted_with_the_rest": {"stacks": "3 of 10", "cells_of_the_glass": "0 of 6"}, "definitions": "The barrier for holes is the channel's valence edge less the insulator's, and that for electrons is the insulator's conduction edge less the channel's. By our own rule, the glass's valence edge passes over one filled level for every 20 anions, which in oxides usually puts it 0.2 to 0.7 eV under the highest, and with nitrogen can put it further. Its conduction edge passes over up to as many empty levels that are spread over fewer than ten atoms.", "run_times": ["r²SCAN and HSE06 on the channel's crystal in our DFT code (8 atoms): 8 s on 16 vCPUs (Intel Xeon).", "melt, quench and vibrations of the glass with PET-MAD, 6 runs (98 atoms): 1,147 to 1,421 s each on 4 vCPUs (AMD EPYC, Intel Xeon).", "r²SCAN relaxation of the glass in our DFT code, 6 runs (98 atoms): 162 to 300 s each on 16 vCPUs (AMD EPYC, Intel Xeon).", "levels of the glass in our DFT code, once with HSE06 and twice with dielectric-dependent PBE0, 6 runs (98 atoms): 188 to 278 s each on 16 vCPUs (AMD EPYC).", "melt and quench of the insulator on the channel with PET-MAD, 10 runs (273 atoms): 613 to 1,813 s each on 16 vCPUs (AMD EPYC, Intel Xeon).", "r²SCAN relaxation of the stack in our DFT code, 10 runs (369 atoms): 160 to 442 s each on 16 vCPUs (AMD EPYC, Intel Xeon)."]}